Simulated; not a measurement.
{"formula": "LiInP2O7", "space_group": "P2_1", "property": "Seebeck coefficient against doping and temperature", "of": {"carriers": "electrons"}, "method": {"name": "Boltzmann equation at a constant relaxation time, on HSE06's bands with spin–orbit coupling, as our own script fitted them to its levels and r²SCAN's", "program": "The DFT code and BoltzTraP2 26.3.1", "known_error": "In our only tests with gaps over 1 eV in r²SCAN, on three oxides and TiCoSb, whose gaps reach 2.2 eV, it fell short of all 14 measured coefficients, typically by a third. Our checks add no k-points between the lines that a note describes, so a value can occasionally be off by several times what they show, above all where many bands cross near an edge, as in a supercell."}, "notes": ["Each mass is that of one parabolic band with as many electrons and the same conductivity or Seebeck coefficient.", "The values without an axis are for grains of all orientations side by side. In so low a symmetry the axes are the conductivity's principal ones, which are found anew at each doping and temperature.", "While one sign of carrier conducts, the coefficient depends on how the relaxation time changes with energy, and not on its length. The second set of values has scattering in proportion to the density of states, which in doped crystals missed measurements by more, nearly always falling short, and sometimes had the wrong sign.", "The highest power factor is sought among the dopings of 10¹⁷ to 10²¹ per cm³ that give the coefficient the carriers' own sign, and leave the Fermi level within 0.5 eV of the gap.", "Doping only moves the Fermi level in the static crystal's bands, which is crude at 10²¹ per cm³. Phonon drag and polarons are left out, and whether the crystal can be so doped or so heated isn't calculated.", "The remaining notes are on the crystal's structure and ground state.", "The gap in r²SCAN is typically 20 to 30% too narrow, by our tests."], "values": {"net_doping_per_cm3": [1e+18, 1e+19, 1e+20, 1e+21], "seebeck_coefficient_microvolt_per_K": {"300 K": [-413, -222, -73, null], "600 K": [-504, -308, -132, null], "900 K": [-557, -360, -175, null]}, "seebeck_coefficient_with_scattering_by_density_of_states_microvolt_per_K": {"300 K": [-368, -180, -48, null], "600 K": [-456, -261, -93, null], "900 K": [-506, -310, -129, null]}, "seebeck_coefficient_by_axis_microvolt_per_K": {"best conducting": {"300 K": [-414, null, null, null], "600 K": [null, null, -133, null], "900 K": [-559, -362, -177, null]}, "second": {"300 K": [-414, -222, -74, null], "600 K": [-504, -308, -132, null], "900 K": [-557, -360, -175, null]}, "third": {"300 K": [null, null, -73, null], "600 K": [null, null, -130, null], "900 K": [null, -358, -172, null]}}, "conductivity_over_relaxation_time_1e18_per_ohm_m_s": {"300 K": [null, null, 4.9, null], "600 K": [0.05, 0.5, 4.8, null], "900 K": [0.048, 0.48, 4.7, null]}, "conductivity_over_relaxation_time_by_axis_1e18_per_ohm_m_s": {"best conducting": {"300 K": [0.055, null, 5.3, null], "600 K": [null, null, 5.2, null], "900 K": [0.052, 0.52, 5.1, null]}, "second": {"300 K": [0.052, 0.52, 5.0, null], "600 K": [0.05, 0.5, 4.9, null], "900 K": [0.049, 0.49, 4.7, null]}, "third": {"300 K": [null, null, 4.5, null], "600 K": [null, null, 4.4, null], "900 K": [null, 0.43, 4.2, null]}}, "fermi_level_above_the_conduction_band_bottom_eV": {"300 K": [-0.06, 0.01, 0.14, null], "600 K": [-0.17, -0.05, 0.12, null], "900 K": [-0.31, -0.13, 0.09, null]}, "conductivity_mass_in_electron_masses": {"300 K": [null, null, 0.57, null], "600 K": [0.56, 0.57, 0.59, null], "900 K": [0.59, 0.59, 0.6, null]}, "seebeck_mass_in_electron_masses": {"300 K": [0.54, 0.54, 0.55, null], "600 K": [0.54, 0.54, 0.55, null], "900 K": [0.55, 0.55, 0.55, null]}, "highest_power_factor_over_relaxation_time_1e10_W_per_m_K2_s": {"300 K": null, "600 K": 8.3, "900 K": 15}, "doping_at_that_power_factor_per_cm3": {"300 K": null, "600 K": 1e+20, "900 K": 2e+20}, "seebeck_coefficient_at_that_power_factor_microvolt_per_K": {"300 K": null, "600 K": -134, "900 K": -138}, "gap_of_these_bands_eV": 6.21}, "structure": {"cell": {"a": 4.915, "b": 8.461, "c": 7.098, "beta": 109.65}, "sites": [["Li", "2a", 0.1883, 0, 0.1676], ["In", "2a", 0.2165, 0.3579, 0.2326], ["P", "2a", 0.2012, 0.0706, 0.5776], ["P", "2a", 0.4039, 0.6771, 0.0314], ["O", "2a", 0.0682, 0.5444, 0.3697], ["O", "2a", 0.1377, 0.1524, 0.3766], ["O", "2a", 0.2101, 0.8226, 0.9934], ["O", "2a", 0.2336, 0.5234, 0.0047], ["O", "2a", 0.3658, 0.9183, 0.5802], ["O", "2a", 0.3915, 0.1751, 0.0885], ["O", "2a", 0.4051, 0.1939, 0.7365]], "relaxed_in": "r²SCAN", "starting_structure": "a calculated one from the Materials Project"}, "ground_state": {"method": "r²SCAN", "program": "dft", "energy_above_hull_meV_per_atom": 0, "magnetic_order": "none"}, "notes_on_the_results": {"notes": ["The bands are r²SCAN's, corrected by a fit to HSE06's own levels at 37 k-points. Near the edges the fit misses a point that is left out of it by about 1 meV, on average.", "The bands have a gap of 6.21 eV, against a gap of 5.02 eV in r²SCAN with spin–orbit coupling.", "Within 0.3 eV of their bottom, the conduction bands have minima at Γ (one valley).", "The sums count the calculated bands' states within 1.2 eV of the band edges, with BoltzTraP2's limit on the Fermi function's argument (fd._FD_XMAX) set to 60. For the second set, our script finds the mean squared velocity at each energy in bins of 0.005 meV, on up to eight randomly shifted k-meshes.", "BoltzTraP2 interpolated the bands from 450 k-points that symmetry leaves distinct, and misses further points near the edges by about 1 meV. The crystal's lattice planes lie up to 8.5 Å apart, so each k-point near a band edge was put on a line of 12 across the zone, at right angles to those planes. As a check, the sums were repeated with lines of half as many, and with a Fourier series that is smoother from one line to the next, each time with other random shifts. That changes the given tables of Seebeck coefficients and conductivities by 5% or less, with a coefficient's size taken as at least 86 μV/K and at most 500. Any that it changes by over 5%, or doesn't give, is null, as is an axis's coefficient wherever its conductivity is. So is any mass or power factor that rests on one, or itself changes by over 10%, or whose best doping isn't settled.", "A Seebeck coefficient is also null where the Fermi level would lie over 0.5 eV beyond the gap, which wasn't calculated."]}, "run_times": {"this_property": ["r²SCAN+SOC single point with band energies, 5 runs (22 atoms, 40 k-points): from 29 s (bands at 4 k-points) to 84 s (bands at 81 k-points) on 16 vCPUs (Intel Xeon), summing to 4.5 min.", "Gaussian-process model of a hybrid's correction to the bands, 3 runs: 1 s each on 4 vCPUs (AMD EPYC), summing to 3 s.", "HSE06+SOC single point with band energies, 2 runs (22 atoms, 12 k-points, light settings): 4.0 min (bands at 12 k-points) and 7.8 min (bands at 18 k-points) on 16 vCPUs (Intel Xeon).", "r²SCAN+SOC single point with band energies, 3 runs (22 atoms, 40 k-points): from 98 s (bands at 108 k-points) to 2.1 min (bands at 107 k-points) on 16 vCPUs (Intel Xeon), summing to 5.4 min.", "BoltzTraP2, band interpolation and Boltzmann transport, 3 runs (22 atoms, 26 bands): from 36 s (311 irreducible k-points) to 42 s (450 irreducible k-points) on 4 vCPUs (AMD EPYC), summing to 1.9 min.", "BoltzTraP2, band interpolation and search for valleys (22 atoms, 26 bands, 134 irreducible k-points): 4 s on 4 vCPUs (AMD EPYC).", "Together these used 5.9 vCPU-hours."]}}